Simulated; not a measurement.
{"material": "amorphous La₀.₉Ga₀.₁O₁.₅ on GaN", "family": "amorphous insulators on GaN and silicon carbide", "design": {"channel": "GaN", "host": "La", "guest": "Ga", "share": 0.1, "nitrogen": 0}, "what": "one cell of amorphous La₀.₉Ga₀.₁O₁.₅", "formula": "Ga4La34O57", "method": "Quenched from the melt with the learned potential PET-MAD, which also gave the vibrations, and relaxed with its cell in r²SCAN (our DFT code). The gap with vibrations is from one snapshot, so its difference from the gap at rest is noisy. A gap is at Γ. It passes over one filled level for every 20 anions, and up to as many empty ones that are spread over fewer than ten atoms. The optical permittivity is from r²SCAN in VASP.", "check_against_measurements": {"summary": "Barriers for holes were compared with 18 photoemission values from three groups, mostly of simple oxides on GaN. A change of insulator within one group's values was 0.63 eV off, against 1.03 eV for predicting no change, but among the metal oxides alone it was hardly better than predicting no change. Barriers for electrons failed the same check (1.6 eV off, no better than no change), and oxynitrides, the interface's own dipole and the other properties are unchecked.", "properties": {"barrier for holes": {"bar": "missed, with an error in a change of 0.63 eV, where 0.5 was allowed and predicting no change gives 1.03", "least_change_taken_as_resolved": "0.65 eV"}}, "failed": {"barrier for electrons": "an error in a change of 1.63 eV, against a bar of 0.50 and 1.60 for predicting no change"}}, "known_limit": "Against 12 measured cases on GaN and SiC, ten of this method's conduction edges were within about 0.8 eV, as often high as low. MgO's was about 3 eV too low, and that of an oxide of Al and Ti 1.5 eV too high. So a change in the barrier for electrons between insulators was no better than predicting none.", "caveats": ["By our own rule, a cell is partly crystallised if its cations' strongest Bragg peak is over half a perfect crystal's. Glassy ones have 0.15 to 0.4 of it, and some lie between.", "The hybrid's gaps of these glasses can miss those of real films by about 2 eV either way. Silica's is 9.9 eV against a measured 8.9 (Afanas'ev and Stesmans, 2000), and MgO's barriers on GaN are 2.3 eV for holes and 0.1 for electrons, against a measured 1.2 and 2.8 (Supardan and colleagues, 2019)."], "quench_ps": 13.8, "partly_crystallised": false, "density_g_cm3": 6.093, "optical_permittivity_zz": 4.185, "gap_ev": {"r2scan": 3.897, "hse06": 4.9, "dielectric_dependent_pbe0": 5.536, "dielectric_dependent_pbe0_with_vibrations": 5.232}, "cations": {"Ga": {"anions_around": 4.0, "median_bond_angstrom": 1.857}, "La": {"anions_around": 6.353, "median_bond_angstrom": 2.455}}, "largest_force_left_ev_angstrom": 0.014, "structure_from_learned_potential": {"lattice_angstrom": [[11.696, 0.0, 0.0], [0.0, 11.696, 0.0], [0.0, 0.0, 11.696]], "sites_fractional": [["La", 0.4485, 0.4945, 0.0075], ["La", 0.043, 0.8514, 0.5469], ["O", 0.2291, 0.8223, 0.8533], ["Ga", 0.6288, 0.2844, 0.9801], ["O", 0.5995, 0.5287, 0.1378], ["O", 0.6376, 0.4238, 0.8991], ["O", 0.9832, 0.2452, 0.9219], ["La", 0.8261, 0.0067, 0.3263], ["O", 0.6507, 0.0639, 0.6374], ["La", 0.5932, 0.4347, 0.7015], ["O", 0.7499, 0.6942, 0.8893], ["O", 0.764, 0.3324, 0.6202], ["La", 0.7862, 0.4753, 0.4746], ["O", 0.1729, 0.9719, 0.6476], ["O", 0.9769, 0.4059, 0.4482], ["O", 0.1231, 0.3852, 0.1352], ["O", 0.4593, 0.6736, 0.894], ["O", 0.9261, 0.6445, 0.5461], ["O", 0.7201, 0.8234, 0.6033], ["La", 0.1891, 0.5859, 0.1392], ["Ga", 0.799, 0.7382, 0.4987], ["O", 0.9627, 0.8281, 0.7373], ["La", 0.2801, 0.6471, 0.7579], ["O", 0.9219, 0.1484, 0.716], ["La", 0.7136, 0.8644, 0.0196], ["O", 0.3176, 0.065, 0.8089], ["La", 0.2873, 0.7689, 0.3654], ["O", 0.8781, 0.9676, 0.9253], ["O", 0.2823, 0.7662, 0.1571], ["La", 0.5948, 0.7325, 0.7599], ["Ga", 0.4338, 0.5087, 0.4896], ["La", 0.0389, 0.8519, 0.9688], ["La", 0.2441, 0.0877, 0.4953], ["La", 0.9638, 0.2179, 0.5323], ["O", 0.766, 0.2902, 0.3699], ["O", 0.1473, 0.2162, 0.6251], ["O", 0.7505, 0.3085, 0.0822], ["La", 0.5429, 0.918, 0.5199], ["O", 0.641, 0.9086, 0.8319], ["O", 0.4387, 0.6411, 0.4098], ["O", 0.3084, 0.119, 0.1961], ["La", 0.1013, 0.1189, 0.8059], ["La", 0.3194, 0.1555, 0.0005], ["La", 0.5127, 0.0316, 0.2207], ["O", 0.6409, 0.0354, 0.3891], ["O", 0.2216, 0.2802, 0.8612], ["O", 0.1711, 0.9316, 0.3922], ["La", 0.3846, 0.8333, 0.0045], ["O", 0.7574, 0.7175, 0.1445], ["O", 0.9443, 0.1408, 0.221], ["O", 0.4323, 0.0826, 0.5352], ["O", 0.4261, 0.8585, 0.6958], ["O", 0.4561, 0.8802, 0.3457], ["La", 0.628, 0.3543, 0.2432], ["La", 0.579, 0.6924, 0.2579], ["La", 0.8872, 0.6408, 0.7523], ["O", 0.0176, 0.6649, 0.0486], ["O", 0.8856, 0.8277, 0.3996], ["O", 0.4886, 0.2882, 0.0478], ["O", 0.9734, 0.8958, 0.161], ["O", 0.1201, 0.635, 0.3249], ["La", 0.7801, 0.5427, 0.0358], ["La", 0.1163, 0.5378, 0.5038], ["La", 0.8112, 0.9737, 0.7255], ["La", 0.5976, 0.207, 0.5017], ["La", 0.8591, 0.1269, 0.0439], ["O", 0.5707, 0.4259, 0.4758], ["O", 0.5435, 0.8315, 0.1224], ["O", 0.495, 0.2313, 0.3139], ["O", 0.4214, 0.5305, 0.6546], ["O", 0.9379, 0.0336, 0.497], ["O", 0.2582, 0.5453, 0.9429], ["O", 0.7146, 0.0277, 0.1481], ["O", 0.1398, 0.2066, 0.3604], ["La", 0.1192, 0.0358, 0.2188], ["La", 0.0947, 0.4188, 0.926], ["Ga", 0.2888, 0.9233, 0.7427], ["La", 0.3034, 0.3106, 0.2807], ["O", 0.7197, 0.6533, 0.3949], ["O", 0.1424, 0.032, 0.0082], ["O", 0.3017, 0.4169, 0.4715], ["O", 0.6897, 0.172, 0.8877], ["O", 0.9063, 0.4778, 0.8696], ["O", 0.4592, 0.0225, 0.0044], ["La", 0.8296, 0.3021, 0.8063], ["La", 0.2931, 0.3379, 0.6816], ["O", 0.3573, 0.4747, 0.1805], ["La", 0.9685, 0.3401, 0.2549], ["O", 0.1565, 0.4925, 0.7121], ["La", 0.5245, 0.0765, 0.7896], ["La", 0.9291, 0.7037, 0.2423], ["O", 0.864, 0.5022, 0.2194], ["O", 0.7175, 0.5836, 0.6612], ["O", 0.4864, 0.2692, 0.7016], ["O", 0.1966, 0.7115, 0.5637]]}, "structure_after_r2scan": {"lattice_angstrom": [[11.525, 0.238, 0.132], [0.238, 11.955, 0.319], [0.132, 0.319, 11.712]], "sites_fractional": [["La", 0.4549, 0.5029, 0.0061], ["La", 0.0459, 0.8536, 0.5532], ["O", 0.2227, 0.8137, 0.8484], ["Ga", 0.62, 0.285, 0.9821], ["O", 0.6068, 0.5284, 0.1357], ["O", 0.63, 0.4204, 0.8923], ["O", 0.9915, 0.2422, 0.9311], ["La", 0.8245, 0.0348, 0.3488], ["O", 0.6499, 0.0678, 0.6349], ["La", 0.5986, 0.4335, 0.6928], ["O", 0.7531, 0.6947, 0.896], ["O", 0.7887, 0.3525, 0.6302], ["La", 0.795, 0.4906, 0.4668], ["O", 0.1697, 0.9743, 0.6517], ["O", 0.9815, 0.4098, 0.4494], ["O", 0.1215, 0.3961, 0.1335], ["O", 0.4516, 0.6791, 0.8933], ["O", 0.9262, 0.6465, 0.5421], ["O", 0.7211, 0.8291, 0.6065], ["La", 0.1852, 0.5913, 0.1346], ["Ga", 0.8007, 0.7504, 0.5003], ["O", 0.9628, 0.8153, 0.7418], ["La", 0.2825, 0.6454, 0.7509], ["O", 0.9163, 0.1521, 0.7346], ["La", 0.7025, 0.8694, 0.019], ["O", 0.3319, 0.0334, 0.8206], ["La", 0.2845, 0.7699, 0.3575], ["O", 0.8774, 0.9631, 0.9235], ["O", 0.2578, 0.7837, 0.1453], ["La", 0.5976, 0.7344, 0.7663], ["Ga", 0.4349, 0.5008, 0.4791], ["La", 0.0385, 0.8423, 0.9634], ["La", 0.2293, 0.0924, 0.4893], ["La", 0.9428, 0.2262, 0.5482], ["O", 0.7842, 0.244, 0.3895], ["O", 0.144, 0.2177, 0.6256], ["O", 0.7463, 0.2967, 0.0782], ["La", 0.5364, 0.9201, 0.5231], ["O", 0.6324, 0.911, 0.8304], ["O", 0.428, 0.6285, 0.3909], ["O", 0.3109, 0.1159, 0.1948], ["La", 0.1063, 0.118, 0.8078], ["La", 0.3266, 0.1523, 0.9998], ["La", 0.5146, 0.0306, 0.2239], ["O", 0.6315, 0.0362, 0.3909], ["O", 0.2304, 0.2697, 0.8527], ["O", 0.1667, 0.933, 0.3924], ["La", 0.3741, 0.8484, 0.9965], ["O", 0.7599, 0.72, 0.1466], ["O", 0.9535, 0.1362, 0.2143], ["O", 0.4197, 0.0865, 0.5313], ["O", 0.4144, 0.8335, 0.6778], ["O", 0.4568, 0.8752, 0.3512], ["La", 0.6541, 0.357, 0.2463], ["La", 0.5803, 0.6865, 0.2573], ["La", 0.8882, 0.6359, 0.7507], ["O", 1.0, 0.6625, 0.0588], ["O", 0.8897, 0.8461, 0.4064], ["O", 0.4715, 0.292, 0.038], ["O", 0.9798, 0.8943, 0.1538], ["O", 0.1152, 0.6394, 0.3199], ["La", 0.7969, 0.5565, 0.0461], ["La", 0.1177, 0.5396, 0.4998], ["La", 0.8155, 0.9769, 0.7215], ["La", 0.5835, 0.2063, 0.4973], ["La", 0.8596, 0.1134, 0.0461], ["O", 0.5833, 0.428, 0.4651], ["O", 0.5308, 0.8204, 0.1183], ["O", 0.502, 0.2389, 0.3064], ["O", 0.418, 0.5216, 0.6417], ["O", 0.9283, 0.0351, 0.5281], ["O", 0.2555, 0.5424, 0.9386], ["O", 0.7183, 0.0178, 0.1556], ["O", 0.1395, 0.2196, 0.3536], ["La", 0.1252, 0.0205, 0.2061], ["La", 0.1061, 0.412, 0.9241], ["Ga", 0.29, 0.9145, 0.7381], ["La", 0.313, 0.3131, 0.2697], ["O", 0.7255, 0.6752, 0.3957], ["O", 0.1537, 0.0195, 0.0043], ["O", 0.3087, 0.4089, 0.4618], ["O", 0.685, 0.1763, 0.8918], ["O", 0.9129, 0.4801, 0.8808], ["O", 0.4768, 0.0275, 0.0123], ["La", 0.8339, 0.3089, 0.8252], ["La", 0.2926, 0.3368, 0.6693], ["O", 0.354, 0.4827, 0.1778], ["La", 0.9824, 0.3257, 0.2621], ["O", 0.1566, 0.4946, 0.7091], ["La", 0.5314, 0.0872, 0.7936], ["La", 0.9282, 0.73, 0.2499], ["O", 0.8258, 0.471, 0.255], ["O", 0.7112, 0.5914, 0.6672], ["O", 0.4898, 0.2703, 0.6882], ["O", 0.196, 0.7096, 0.5532]]}, "run_times": ["r²SCAN and HSE06 on the channel's crystal in our DFT code (4 atoms): 11 s on 16 vCPUs (Intel Xeon).", "melt, quench and vibrations of the glass with PET-MAD, 6 runs (95 atoms): 1,772 to 2,278 s each on 4 vCPUs (AMD EPYC, Intel Xeon).", "r²SCAN relaxation of the glass in our DFT code, 6 runs (95 atoms): 140 to 1,035 s each on 16 vCPUs (AMD EPYC).", "levels of the glass in our DFT code, once with HSE06 and twice with dielectric-dependent PBE0, 6 runs (95 atoms): 300 to 562 s each on 16 vCPUs (AMD EPYC, Intel Xeon).", "melt and quench of the insulator on the channel with PET-MAD, 10 runs (277 atoms): 1,305 to 1,828 s each on 16 vCPUs (AMD EPYC).", "r²SCAN relaxation of the stack in our DFT code, 10 runs (367 atoms): 391 to 1,354 s each on 16 vCPUs (AMD EPYC, Intel Xeon)."]}